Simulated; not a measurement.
{"formula": "ScZrZn4", "space_group": "F-43m", "property": "orbital make-up of the electronic states", "method": {"name": "r²SCAN, with Löwdin's projections of the states", "program": "our DFT code", "known_error": "In our tests on 61 crystals, our DFT code and VASP agreed within 0.05 eV on a centre and 1 point on a share nine times in ten, but another choice of orbitals often changes a share by 10 to 60% of itself, and typically moves a centre by 0.1 eV, or by 0.3 for an early metal's d and 0.7 for a metal's p."}, "notes": ["Our DFT code projects the states on free atoms' orbitals, made orthogonal by Löwdin's method, and our own script averages over energy, so counts and shares are approximate.", "A shell's centre is the mean energy of the middle 80% of its filled states, over all its element's atoms, and its marks are the means around their 10% and 90% points. Its count includes its share of the bonds, so a formally empty shell has one too.", "In our tests against measurement (in arXiv:1505.05245 and arXiv:2007.11150), r²SCAN put the d states of Zn and Cd 1.6 to 3.2 eV too high.", "Energies are from the Fermi level, and states are counted down to −17 eV. A shell may have gaps between its marks, so its centre is a mean and needn't be a level. Weight in a distant band can pull a mark far out, and the centre too.", "Densities of states are of both spins, and are converged to about 5%, except beside narrow peaks and in dips. Those at the Fermi level are averaged over about 0.1 eV, so beside a steep edge they take in its tail.", "The rest of the states lies in shells that aren't named, such as most elements' outer s, or in no orbital, as between the atoms. Most metals' empty p shells aren't projected on, so their neighbours' counts and shares take in part of that weight.", "The d shell of Sc is wide enough to take in part of the neighbours' states, so its weight in the filled states and at the Fermi level can be too high.", "The remaining notes are on the crystal's structure and ground state.", "r²SCAN can give a metal moments that are too large, or that the real one lacks, and can choose the wrong order."], "values": {"filled_shells": {"Sc 3d": {"electrons_per_atom": 2.2, "centre_eV": -1.16, "lower_mark_eV": -4.9, "upper_mark_eV": -0.1}, "Zr 4d": {"electrons_per_atom": 3.6, "centre_eV": -1.42, "lower_mark_eV": -5.1, "upper_mark_eV": -0.2}, "Zn 3d": {"electrons_per_atom": 9.9, "centre_eV": -7.3, "lower_mark_eV": -7.9, "upper_mark_eV": -6.8}}, "states_at_the_fermi_level_per_eV_per_atom": 0.57, "mean_states_per_eV_per_atom_in_ranges_from_the_fermi_level": {"−1.5 to 0 eV": 0.67, "−0.3 to 0 eV": 0.89, "0 to 0.3 eV": 0.42, "0 to 1.5 eV": 0.46}, "shares_at_the_fermi_level_percent": {"Zr 4d": 42, "Sc 3d": 31, "Zn 3d": 2, "the rest": 25}, "states_at_the_fermi_level_per_eV_per_atom_of_its_element": {"Sc 3d": 1.06, "Zr 4d": 1.43, "Zn 3d": 0.013}}, "structure": {"cell": {"a": 7.358}, "sites": [["Sc", "4a", 0, 0, 0], ["Zr", "4c", 0.25, 0.25, 0.25], ["Zn", "16e", 0.6248, 0.6248, 0.6248]], "relaxed_in": "r²SCAN", "starting_structure": "a calculated one from the Alexandria database"}, "ground_state": {"method": "r²SCAN", "program": "our DFT code", "energy_above_hull_meV_per_atom": 39, "magnetic_order": "ferromagnetic"}, "notes_on_the_results": {"notes": ["Within 1.5 eV of the Fermi level the density of states, per eV and atom and averaged over about 0.1 eV, is highest (1.08) at −0.30 eV. It stays above half of that from −1.03 to +0.03 eV. Within 1.5 eV of the Fermi level it is lowest (0.25) at +1.30 eV.", "The remaining notes are on the crystal's structure and ground state.", "Another structure of this formula, one from Alexandria in space group Immm, lies 22 meV per atom below the crystal."]}, "run_times": {"this_property": ["Our DFT code, r²SCAN single point with density of states (6 atoms, 9×9×9 k-mesh, 16×16×16 k-mesh for the density of states, spin-polarised): 19 s on 16 vCPUs (Intel Xeon)."]}}